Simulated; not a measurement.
{"formula": "LaRh2Ir", "space_group": "R-3m", "property": "electric field gradients and quadrupole couplings", "method": {"name": "r²SCAN", "program": "dft", "known_error": "These runs use's own PAW data, which differ from the ground state's."}, "notes": ["The gradients are for atoms at rest. Vzz is the tensor's principal value of largest size. A coupling is the size of eQVzz/h, for the isotope's tabulated quadrupole moment Q (Stone, IAEA, INDC(NDS)-0833, 2021). A site's number counts its element's sites in the structure's order.", "Spin–orbit coupling is left out, which can move the gradients at and beside Ir. In our tests it moved some heavy elements' by next to nothing, and Bi's in Bi₂Se₃ by over half."], "caution": "Some of these results are doubtful; see the notes after them.", "structure": {"cell": {"a": 5.352, "c": 26.501}, "sites": [["La", "3a", 0, 0, 0], ["La", "6c", 0, 0, 0.1384], ["Rh", "18h", 0.164, 0.836, 0.4136], ["Ir", "3b", 0, 0, 0.5], ["Ir", "6c", 0, 0, 0.3315]], "relaxed_in": "r²SCAN", "starting_structure": "a calculated one from the Alexandria database"}, "values": {"sites": {"La1": {"Vzz_1e21_V_per_m2": 17.0, "asymmetry": 0.0, "isotope": "139La", "quadrupole_coupling_size_MHz": 84.6, "highest_NQR_line_MHz": 18.1}, "La2": {"Vzz_1e21_V_per_m2": 2.31, "asymmetry": 0.0, "isotope": "139La", "quadrupole_coupling_size_MHz": 11.5, "highest_NQR_line_MHz": 2.46}, "Rh": {"Vzz_1e21_V_per_m2": -4.8, "asymmetry": 0.4}, "Ir1": {"Vzz_1e21_V_per_m2": -19.4, "asymmetry": 0.0, "Vzz_axis": "along c", "isotope": "191Ir", "quadrupole_coupling_size_MHz": 384, "highest_NQR_line_MHz": 192}, "Ir2": {"Vzz_1e21_V_per_m2": -7.69, "asymmetry": 0.0, "Vzz_axis": "along c", "isotope": "191Ir", "quadrupole_coupling_size_MHz": 152, "highest_NQR_line_MHz": 75.9}}}, "ground_state": {"method": "r²SCAN", "program": "dft", "energy_above_hull_meV_per_atom": 50, "magnetic_order": "none"}, "notes_on_the_results": {"notes": ["By Löwdin's projections in the DFT code, Ir1's d orbitals hold 7.97 electrons, and dxy + dx²−y² − (dxz + dyz)/2 − dz² is +0.24, with z along the axis of Vzz; Ir2's d orbitals hold 7.94 electrons, and dxy + dx²−y² − (dxz + dyz)/2 − dz² is +0.35, with z along the axis of Vzz. These counts move charge from anions to cations, so they compare only between sites with like neighbours, and to about 0.03 electron. A positive imbalance makes Vzz more positive, but uneven p orbitals, which aren't counted, often outweigh it.", "The gradient at Ir1 and Ir2 is less sure than the known error says.", "At La1, La2 and Rh, a coarser mesh of k-points may change the gradient by up to a quarter, or by 0.04 × 10²¹ V/m² where it is small."]}, "run_times": {"this_property": ["r²SCAN single point with electric field gradients (12 atoms, 864 k-points): 76 s on 4 vCPUs (Intel Xeon).", "r²SCAN single point with electric field gradients on a coarser k-mesh as a check (12 atoms, 500 k-points): 66 s on 4 vCPUs (Intel Xeon).", "r²SCAN single point (12 atoms, 500 k-points): 72 s on 4 vCPUs (Intel Xeon).", "Together these used 14 vCPU-minutes."]}}